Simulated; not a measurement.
{"formula": "MnAl", "space_group": "Pnma", "property": "Bader charges", "method": {"name": "r²SCAN, with Bader's analysis of the density", "program": "our DFT code", "known_error": "In our tests on over 100 crystals, our DFT code's and VASP's mean charges of an element differed by 0.01 e in the median, and by about 0.3 e at most, in perchlorates, where our DFT code's match a calculation with all the electrons."}, "notes": ["A Bader charge is not an oxidation state: in a salt it's usually smaller, and in an alloy it also counts how the atoms share the space.", "Our own script averages the atoms' charges, and gives any maximum of the density on a bond between two like atoms of a non-metal or metalloid to those atoms.", "Electrons between the atoms, as in an electride, count as an atom's unless the density has a maximum there.", "The remaining notes are on the crystal's structure and ground state.", "r²SCAN can give a metal moments that are too large, or that the real one lacks, and can choose the wrong order.", "r²SCAN's large moments on Mn made several metals' volumes over 5% too large in our tests."], "caution": "The crystal's structure or ground state is in some doubt; see the notes after the results.", "structure": {"cell": {"a": 4.898, "b": 4.354, "c": 5.239}, "sites": [["Mn", "4c", 0.1112, 0.25, 0.1276], ["Al", "4c", 0.0973, 0.25, 0.6259]], "relaxed_in": "r²SCAN", "starting_structure": "a calculated one from the Alexandria database"}, "values": {"mean_charges_e": {"Mn": -0.49, "Al": 0.49}, "mean_basin_volumes_Å3": {"Mn": 15.8, "Al": 12.2}}, "ground_state": {"method": "r²SCAN", "program": "our DFT code", "energy_above_hull_meV_per_atom": 44, "magnetic_order": "ferromagnetic"}, "notes_on_the_results": {"notes": ["The remaining notes are on the crystal's structure and ground state.", "The crystal lies 44 meV per atom above another structure of this formula, one from the Materials Project in space group P4/mmm."]}, "run_times": {"this_property": ["Our DFT code, r²SCAN single point with Bader charges (8 atoms, 864 k-points, spin-polarised): 22 s on 16 vCPUs (AMD EPYC)."]}}